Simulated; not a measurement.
{"formula": "Sr2AuZn4Ga3", "space_group": "P-4m2", "property": "Bader charges", "method": {"name": "r²SCAN, with Bader's analysis of the density", "program": "our DFT code", "known_error": "In our tests on over 100 crystals, our DFT code's and VASP's mean charges of an element differed by 0.01 e in the median, and by about 0.3 e at most, in perchlorates, where our DFT code's match a calculation with all the electrons."}, "notes": ["Sites are numbered by element in the order of the structure's list, and are given only where an element's atoms differ by 0.05 e or more.", "A Bader charge is not an oxidation state: in a salt it's usually smaller, and in an alloy it also counts how the atoms share the space.", "Our own script averages the atoms' charges, and gives any maximum of the density on a bond between two like atoms of a non-metal or metalloid to those atoms.", "Electrons between the atoms, as in an electride, count as an atom's unless the density has a maximum there.", "The values leave out spin–orbit coupling."], "values": {"mean_charges_e": {"Sr": 1.39, "Au": -0.95, "Zn": -0.15, "Ga": -0.42}, "charges_of_unlike_sites_e": {"Zn1": -0.18, "Zn2": -0.18, "Zn3": -0.11, "Ga1": -0.18, "Ga2": -0.53}, "mean_basin_volumes_Å3": {"Sr": 19.1, "Au": 26.2, "Zn": 18.5, "Ga": 22.1}}, "structure": {"cell": {"a": 4.4, "c": 10.558}, "sites": [["Sr", "2g", 0, 0.5, 0.2504], ["Au", "1a", 0, 0, 0], ["Zn", "1c", 0.5, 0.5, 0.5], ["Zn", "1d", 0, 0, 0.5], ["Zn", "2g", 0, 0.5, 0.869], ["Ga", "1b", 0.5, 0.5, 0], ["Ga", "2g", 0, 0.5, 0.6292]], "relaxed_in": "r²SCAN", "starting_structure": "a calculated one from the Alexandria database"}, "ground_state": {"method": "r²SCAN", "program": "our DFT code", "energy_above_hull_meV_per_atom": 39, "magnetic_order": "none"}, "run_times": {"this_property": ["Our DFT code, r²SCAN single point with Bader charges (10 atoms, 432 k-points): 35 s on 4 vCPUs (AMD EPYC)."]}}